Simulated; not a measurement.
{"fragment": "CuO(Me-amd)", "formula": "CuC4H9N2O", "abbreviations": {"Me-amd": "N,N'-dimethylacetamidinate, C4H9N2"}, "face": "Cu(111)", "about": "Part of a network of reactions for the thermal atomic layer deposition of Cu on itself. The slab was cut from the crystal at rev-vdW-DF2's lattice (a = 3.608 Å), and is 6.2 Å thick, with its lowest 50% of atoms held. In rev-vdW-DF2's tests of this slab with Cl, CO and an adatom, a finer k-mesh than the energies' moved an energy of adsorption by up to 0.02 eV (1.4%), a wider cell (where the site was the same) by 0.03 eV (2.2%), and more held layers by 0.04 eV (3.0%), where the percentages are of those energies' mean size.", "method": "Plane-wave PAW DFT. rev-vdW-DF2 made the structures and vibrations, from starts that learned potentials proposed, and r²SCAN+rVV10, optB88-vdW and RPBE are single points on those structures. optB88-vdW is close kin to rev-vdW-DF2, so their agreement shows little, and RPBE has no dispersion, so it binds large fragments too weakly. A star marks what is adsorbed. Each fragment is alone in its cell on a clean face, where a film that grows is crowded and rough. Energies are electronic, with no zero-point energy unless they say so. The slab is Cu64, with its lowest 32 atoms held, in a cell of 0.90 nm² by 25 Å, with a dipole correction. Its k-mesh is 2×2 shifted for structures and 4×4 shifted for energies, which are extrapolated from a Gaussian smearing of 0.2 eV. Each energy had a search for lower electronic states. rev-vdW-DF2's also tested for a magnet, and the other methods have spin only where it found one. Free molecules and solids were relaxed in rev-vdW-DF2 too, in cells and meshes of their own, and each method has one cutoff for them and the slab. Atoms count as bonded within 1.22 times the sum of their covalent radii plus 0.1 Å, and hollows of different stacking aren't told apart. Wavenumbers are with the slab held still, so by the reduced mass the stretch of a bond to one of its atoms is too low, by up to about half where that atom is much the lighter.", "search": "The learned potential PET-MAD relaxed 112 starts, which were made by docking it at random sites. It then tried 96 changes to the lowest. Another learned potential relaxed 144 more starts. DFT relaxed 5 of the proposed structures.", "known_errors": ["Against 9 binding energies of H, O and small molecules on Ru, Rh and Ir, derived from measurements, the mean absolute error was 0.33 eV (29% of the mean size) in rev-vdW-DF2, 0.49 (43%) in r²SCAN+rVV10, 0.33 (29%) in optB88-vdW and 0.29 (25%) in RPBE. In rev-vdW-DF2, all of them were too strong. RPBE's error is mostly that of NH₃ and two alkanes, which it binds too weakly or not at all. In rev-vdW-DF2, 7 differences between them of over 0.2 eV (0.61 on average) were 25% off, and 100% had the right sign. So rev-vdW-DF2 missed our pass mark (0.2 eV and 25%, with differences under 50% off and 85% right in sign). Trends between faces are barely tested. No measured case had a halogen, a precursor or a large ligand, or was on Mo or a compound.", "In all 26 whole reactions that were checked against tabulated enthalpies (of metal halides, carbonyls and RuO₄), all four methods put the way from the gaseous precursor to the film too far uphill, by a mean 1.6 to 1.9 eV a molecule (47% to 57% of the mean size). Their spread doesn't show this error, and how it's shared among the steps is unknown.", "A random 75 early fragments were searched again, about three times as hard and from another seed. In rev-vdW-DF2 that found a state over 0.1 eV lower (3% of a mean formation energy) in 6 of them, by at most 0.8 eV. The larger ones among them had had about 50 to 65 starts on PET-MAD, where later ones have 112."], "formation_energy_eV": {"reaction": "Cu(solid) + 4 CH4(g) + 2 NH3(g) + H2O(g) → CuO(Me-amd)* + 7.5 H2(g)", "rev-vdW-DF2": 4.62, "r²SCAN+rVV10": 4.8, "optB88-vdW": 4.33, "RPBE": 7.01, "range": "2.68 eV, 52% of their mean size (0.47 eV without RPBE)", "signs": "agree"}, "in_rev-vdW-DF2": {"bonded": "Cu to 3 Cu; N to 1 Cu; O to 3 Cu", "bonds_to_the_slab_Å": {"Cu1–Cu(s)": [2.44, 2.54, 2.66], "N6–Cu(s)": [2.02], "O17–Cu(s)": [1.99, 1.99, 2.02]}, "own_bonds_Å": {"C2–N6": 1.46, "N6–C7": 1.34, "C7–C8": 1.51, "Cu1–N12": 1.85, "C7–N12": 1.34, "N12–C13": 1.46, "Cu1–O17": 1.83}, "bader_charge_e": -0.9, "bader_charges_e": {"Cu1": 0.58, "C2": 0.32, "N6": -1.1, "C7": 1.01, "C8": 0.01, "N12": -1.11, "C13": 0.33, "O17": -1.03}, "work_function_eV": {"clean": 5.02, "with_it": 3.9}, "d_band_centre_of_the_bonded_atoms_when_clean_eV": -2.44, "largest_move_of_a_slab_atom_Å": 0.29, "wavenumbers_cm-1": "50 64 71 97 100 114 142 156 178 208 216 235 261 276 287 345 375 390 519 537 569 642 815 966 997 1021 1070 1080 1099 1127 1147 1343 1360 1375 1402 1415 1425 1432 1436 1442 1450 1481 2854 2888 2920 2942 2949 2953 3002 3020 3065", "poses_and_their_eV_above_it_on_the_structures_mesh": [["Cu to 3 Cu; N to 1 Cu; O to 3 Cu", 0.0], ["Cu to 3 Cu; N to 1 Cu; O to 3 Cu", 0.06], ["Cu to 3 Cu; N to 1 Cu (×2); O to 3 Cu", 0.15]], "structure_Å": "Cu1 0.00 0.00 2.01; C2 3.54 2.37 2.82; H3 3.23 3.33 2.37; H4 4.62 2.24 2.60; H5 3.41 2.46 3.91; N6 2.69 1.31 2.26; C7 2.61 0.17 2.95; C8 3.69 -0.24 3.92; H9 4.01 -1.27 3.70; H10 3.32 -0.23 4.96; H11 4.57 0.41 3.85; N12 1.56 -0.64 2.78; C13 1.57 -1.99 3.36; H14 2.41 -2.60 2.97; H15 1.64 -1.96 4.46; H16 0.64 -2.50 3.09; O17 -1.55 0.68 1.32; Cu(s) -1.60 -0.85 0.05; Cu(s) 1.02 -0.82 -0.05; Cu(s) -0.27 1.53 0.00; Cu(s) 2.27 1.44 0.29; Cu(s) -2.89 1.48 0.09"}, "run_times": ["a search for a fragment's poses with the learned potential PET-MAD (81 atoms): 1,327 s on 16 vCPUs (Intel Xeon).", "relaxations with a learned potential, and not DFT (81 atoms): 27 s on one shared H100.", "rev-vdW-DF2 relaxation of a slab, 6 runs (64 to 81 atoms): 33 to 347 s each on 16 vCPUs (AMD EPYC, Intel Xeon).", "rev-vdW-DF2 single point on a slab, with a search for lower electronic states, 3 runs (64 to 81 atoms): 22 to 648 s each on 16 vCPUs (AMD EPYC, Intel Xeon).", "r²SCAN+rVV10 single point on a slab, with a search for lower electronic states, 2 runs (64 to 81 atoms): 210 to 434 s each on 16 vCPUs (AMD EPYC, Intel Xeon).", "optB88-vdW single point on a slab, with a search for lower electronic states, 2 runs (64 to 81 atoms): 73 to 327 s each on 16 vCPUs (Intel Xeon).", "RPBE single point on a slab, with a search for lower electronic states, 2 runs (64 to 81 atoms): 50 to 60 s each on 16 vCPUs (AMD EPYC, Intel Xeon).", "rev-vdW-DF2 force constants of an adsorbate by finite differences in the DFT code, 3 runs (81 atoms): 436 to 1,071 s each on 16 vCPUs (AMD EPYC)."]}